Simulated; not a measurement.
{"formula": "Na2Co(SeO4)2·2H2O", "space_group": "P-1", "property": "band gap", "method": {"name": "HSE06, without phonons or spin–orbit coupling", "program": "dft", "known_error": "In our tests on 44 magnetic insulators of 3d metals, HSE06 missed the measured gap, mostly an edge of absorption, by 0.7 eV on average, and was usually too wide."}, "notes": ["Whether the gap is direct is judged in the zone of the magnetic cell, which is twice as large as the crystal's primitive cell and folds its bands.", "Excitations within a partly filled d shell can absorb light far below this gap.", "The remaining notes are on the crystal's structure and ground state.", "r²SCAN+U can choose the wrong magnetic order, or give one to a crystal that really has none."], "values": {"band_gap_eV": 4.49, "gap_type": "indirect", "least_direct_gap_eV": 4.53, "sizes_of_the_largest_moments_within_atomic_spheres_μB": {"Co": 2.63}}, "structure": {"cell": {"a": 5.526, "b": 5.939, "c": 7.172, "alpha": 108.56, "beta": 98.63, "gamma": 107.51}, "sites": [["Na", "2i", 0.3442, 0.7186, 0.2504], ["Co", "1a", 0, 0, 0], ["H", "2i", 0.0807, 0.1554, 0.7012], ["H", "2i", 0.14, 0.1218, 0.3905], ["Se", "2i", 0.3289, 0.6663, 0.7601], ["O", "2i", 0.0695, 0.9584, 0.2721], ["O", "2i", 0.0787, 0.6626, 0.8647], ["O", "2i", 0.2843, 0.3656, 0.6281], ["O", "2i", 0.3509, 0.8314, 0.6167], ["O", "2i", 0.4023, 0.228, 0.0489]], "relaxed_in": "r²SCAN+U (U = 2.3 eV on Co)", "starting_structure": "a measured one from the Crystallography Open Database"}, "ground_state": {"method": "r²SCAN+U", "program": "dft", "energy_above_hull_meV_per_atom": 0, "band_gap_eV": 3.54, "magnetic_order": "antiferromagnetic"}, "run_times": {"this_property": ["HSE06 single point with band energies (38 atoms, 18 k-points, bands at 7 k-points, spin-polarised): 2.0 min on 16 vCPUs (AMD EPYC)."]}}